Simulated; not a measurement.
{"formula": "Ga4Al2Bi", "space_group": "C2/m", "property": "Bader charges", "method": {"name": "r²SCAN, with Bader's analysis of the density", "program": "our DFT code", "known_error": "In our tests on over 100 crystals, our DFT code's and VASP's mean charges of an element differed by 0.01 e in the median, and by about 0.3 e at most, in perchlorates, where our DFT code's match a calculation with all the electrons."}, "notes": ["A Bader charge is not an oxidation state: in a salt it's usually smaller, and in an alloy it also counts how the atoms share the space.", "Our own script averages the atoms' charges, and gives any maximum of the density on a bond between two like atoms of a non-metal or metalloid to those atoms.", "Electrons between the atoms, as in an electride, count as an atom's unless the density has a maximum there.", "The values leave out spin–orbit coupling."], "values": {"mean_charges_e": {"Ga": -0.28, "Al": 0.53, "Bi": 0.03}, "mean_basin_volumes_Å3": {"Ga": 20.1, "Al": 15.2, "Bi": 27.9}}, "structure": {"cell": {"a": 9.423, "b": 6.325, "c": 5.155, "beta": 115.4}, "sites": [["Ga", "8j", 0.1976, 0.2119, 0.7094], ["Al", "4i", 0.4624, 0, 0.7203], ["Bi", "2a", 0, 0, 0]], "relaxed_in": "r²SCAN", "starting_structure": "a calculated one from the Alexandria database"}, "ground_state": {"method": "r²SCAN", "program": "our DFT code", "energy_above_hull_meV_per_atom": 171, "magnetic_order": "none"}, "run_times": {"this_property": ["Our DFT code, r²SCAN single point with Bader charges (7 atoms, 640 k-points): 10 s on 16 vCPUs (AMD EPYC)."]}}